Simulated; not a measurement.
{"formula": "Co3InSnS2", "space_group": "R-3m", "property": "Bader charges", "method": {"name": "r²SCAN, with Bader's analysis of the density", "program": "our DFT code", "known_error": "In our tests on over 100 crystals, our DFT code's and VASP's mean charges of an element differed by 0.01 e in the median, and by about 0.3 e at most, in perchlorates, where our DFT code's match a calculation with all the electrons."}, "notes": ["A Bader charge is not an oxidation state: in a salt it's usually smaller, and in an alloy it also counts how the atoms share the space.", "Our own script averages the atoms' charges, and gives any maximum of the density on a bond between two like atoms of a non-metal or metalloid to those atoms.", "The values leave out spin–orbit coupling.", "The remaining notes are on the crystal's structure and ground state.", "r²SCAN puts the magnetic metals Cr, Fe and Co too low in energy beside many of their compounds, so this crystal's energy above the hull may be too high."], "caution": "The crystal's structure or ground state is in some doubt; see the notes after the results.", "structure": {"cell": {"a": 5.252, "c": 13.528}, "sites": [["Co", "9d", 0.5, 0, 0.5], ["In", "3a", 0, 0, 0], ["Sn", "3b", 0, 0, 0.5], ["S", "6c", 0, 0, 0.279]], "relaxed_in": "r²SCAN", "starting_structure": "a calculated one from the Materials Project"}, "values": {"mean_charges_e": {"Co": 0.06, "In": 0.77, "Sn": 0.64, "S": -0.79}, "mean_basin_volumes_Å3": {"Co": 11.6, "In": 17.3, "Sn": 18.4, "S": 18.6}}, "ground_state": {"method": "r²SCAN", "program": "our DFT code", "energy_above_hull_meV_per_atom": 34, "magnetic_order": "none"}, "notes_on_the_results": {"notes": ["The remaining notes are on the crystal's structure and ground state.", "In r²SCAN, a gap as narrow as this crystal's is often half the real one, or less."]}, "run_times": {"this_property": ["Our DFT code, r²SCAN single point with Bader charges (7 atoms, 7×7×7 k-mesh): 16 s on 4 vCPUs (Intel Xeon)."]}}